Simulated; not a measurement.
{"formula": "NaPrO2", "space_group": "I4_1/amd", "property": "shifts of the vibrations at Γ with pressure", "method": {"name": "harmonic modes at Γ, from force constants by perturbation theory in r²SCAN, in cells with 2% less and more volume, with the shape and atoms relaxed", "program": "Our DFT code, with our own scripts for the modes and their slopes", "known_error": "In our tests on 14 insulators without moments, half of 62 measured slopes, all under 10 cm⁻¹ per GPa, were met within 0.4, and nine in ten within 1.1."}, "notes": ["A Grüneisen parameter is −d ln ν/d ln V, and a slope is that times the frequency over the bulk modulus, both at zero pressure and 0 K.", "In our tests, two codes' Grüneisen parameters differed by up to 0.15 for lines above 170 cm⁻¹, and mostly by up to 0.4 for those from 90 to 150, and none under 90 was compared. For a line near 90 cm⁻¹ that pressure softens fast, they were −5.9 and −4.4.", "Polar modes are taken at their transverse frequencies.", "Our tests of these vibrations against measurement had no crystal with a partly filled 4f shell in the core.", "The remaining notes are on the crystal's structure and ground state.", "Pr is calculated as trivalent, with its 4f electrons held in the core, so their moment and levels are left out. Its PAW file is pslibrary's, regenerated with an added f projector that was set by agreement with VASP.", "Pr's filled 4f level can really lie above the anions' bands, and narrow the gap greatly.", "The gap in r²SCAN is usually too narrow, unless a real 4f level lies inside it."], "caution": "The crystal's structure or ground state is in some doubt; see the notes after the results.", "structure": {"origin_choice": 2, "cell": {"a": 4.784, "c": 11.135}, "sites": [["Na", "4a", 0, 0.75, 0.125], ["Pr", "4b", 0, 0.25, 0.375], ["O", "8e", 0, 0.25, 0.156]], "relaxed_in": "r²SCAN", "starting_structure": "a calculated one from the Materials Project"}, "values": {"highest_mode_slope_cm-1_per_GPa": 3.5, "highest_mode_gruneisen_parameter": 0.7, "least_gruneisen_parameter_of_modes_from_50_cm-1": -1.1, "modes": [{"frequency_cm-1": 80, "symmetry": "A2u", "allowed_in": "infrared", "gruneisen_parameter": -1.1, "slope_cm-1_per_GPa": -1.1, "kinetic_energy_and_motion": "Na 87%"}, {"frequency_cm-1": 86, "symmetry": "B1g", "allowed_in": "Raman", "gruneisen_parameter": -0.6, "slope_cm-1_per_GPa": -0.6, "kinetic_energy_and_motion": "Na 87%"}, {"frequency_cm-1": 114, "symmetry": "Eg", "allowed_in": "Raman", "gruneisen_parameter": 0.9, "slope_cm-1_per_GPa": 1.4, "kinetic_energy_and_motion": "Pr 84%"}, {"frequency_cm-1": 194, "symmetry": "B1g", "allowed_in": "Raman", "gruneisen_parameter": 1.84, "slope_cm-1_per_GPa": 4.6, "kinetic_energy_and_motion": "Pr 92%"}, {"frequency_cm-1": 204, "symmetry": "Eg", "allowed_in": "Raman", "gruneisen_parameter": 0.79, "slope_cm-1_per_GPa": 2.1, "kinetic_energy_and_motion": "O 47%, Na 38%"}, {"frequency_cm-1": 217, "symmetry": "Eu", "allowed_in": "infrared", "gruneisen_parameter": 0.28, "slope_cm-1_per_GPa": 0.8, "kinetic_energy_and_motion": "Na 63%, Pr 23%"}, {"frequency_cm-1": 250, "symmetry": "Eg", "allowed_in": "Raman", "gruneisen_parameter": 1.48, "slope_cm-1_per_GPa": 4.8, "kinetic_energy_and_motion": "Na 52%, O 47%; stretches Na–O"}, {"frequency_cm-1": 260, "symmetry": "A2u", "allowed_in": "infrared", "gruneisen_parameter": 1.07, "slope_cm-1_per_GPa": 3.6, "kinetic_energy_and_motion": "O 77%, Pr 21%; stretches Pr–O"}, {"frequency_cm-1": 261, "symmetry": "Eu", "allowed_in": "infrared", "gruneisen_parameter": 0.95, "slope_cm-1_per_GPa": 3.2, "kinetic_energy_and_motion": "O 72%, Na 25%; stretches Na–O"}, {"frequency_cm-1": 343, "symmetry": "Eu", "allowed_in": "infrared", "gruneisen_parameter": 1.7, "slope_cm-1_per_GPa": 7.5, "kinetic_energy_and_motion": "O 98%; stretches Pr–O"}, {"frequency_cm-1": 362, "symmetry": "A1g", "allowed_in": "Raman", "gruneisen_parameter": 0.83, "slope_cm-1_per_GPa": 3.9, "kinetic_energy_and_motion": "O 100%; stretches Pr–O"}, {"frequency_cm-1": 369, "symmetry": "B1g", "allowed_in": "Raman", "gruneisen_parameter": 0.36, "slope_cm-1_per_GPa": 1.7, "kinetic_energy_and_motion": "O 92%; stretches Pr–O"}, {"frequency_cm-1": 385, "symmetry": "B2u", "allowed_in": "neither Raman nor infrared", "gruneisen_parameter": 0.43, "slope_cm-1_per_GPa": 2.1, "kinetic_energy_and_motion": "O 100%; stretches Pr–O"}, {"frequency_cm-1": 386, "symmetry": "Eg", "allowed_in": "Raman", "gruneisen_parameter": 0.7, "slope_cm-1_per_GPa": 3.5, "kinetic_energy_and_motion": "O 99%; stretches Pr–O"}], "bulk_modulus_GPa": 78, "percent_change_of_axes_for_1_percent_of_volume": {"a": 0.08, "c": 0.83}}, "ground_state": {"method": "r²SCAN", "program": "our DFT code", "energy_above_hull_meV_per_atom": 0, "magnetic_order_without_4f_moments": "none"}, "notes_on_the_results": {"notes": ["A separate calculation of its harmonic spectrum, by frozen waves, found no imaginary mode at its own wavevectors.", "The remaining notes are on the crystal's structure and ground state.", "Learned potentials relaxed some other structures of this formula and put them higher, and DFT didn't calculate them, so one may still be lower."]}, "run_times": {"this_property": ["Our DFT code, r²SCAN relaxation in a fixed cell, 5 runs (8 atoms, 288 k-points): from 8 s (1 step) to 13 s (3 steps) on 4 vCPUs (AMD EPYC), summing to 58 s.", "Our DFT code, r²SCAN DFPT Γ-point phonons with their ground state, 3 runs (8 atoms, 75 k-points): 85 to 96 s each on 4 vCPUs (Intel Xeon), summing to 4.5 min.", "Together these used 22 vCPU-minutes."]}}